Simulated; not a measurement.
{"formula": "Y2RhAl3", "space_group": "P6_3/mmc", "property": "optical response and colour of a metal", "method": {"name": "r²SCAN", "program": "dft", "known_error": "In our tests on 21 metals, its reflectance near 633 nm missed the measured one by 4 percentage points in the median, but by 19 to 28 in copper, TiN and AuAl₂, and in an earlier test by 38 in VN."}, "notes": ["The spectrum is that of independent particles, without local fields or spin–orbit coupling. The free electrons' damping isn't calculated, but taken as 0.1 eV. The transitions between bands are smeared by 0.1 eV, and their lifetimes, which would smooth peaks and dips, are left out.", "A reflectance is a flat surface's at normal incidence, and the colour is that of its mirror reflection in daylight. They and ε are means over polarisations. The film is free-standing and has that mean ε, and the sunlight is AM1.5G. The sphere is far smaller than the wavelength, and a value for a range is a mean over photon energy. The dip is the lowest clear local minimum from 390 to 750 nm, and its place is only rough.", "The lowest plasmon is taken as the first energy at which ε₁ rises through zero with an ε₂ under 2, or under 5 if that zero is sharp. The strongest peak of energy loss can lie far higher. Over 8 eV ε₁ often grazes zero, so the plasmon can be many eV wide, and another zero could have counted. Its energy hasn't been tested against measurement."], "values": {"unscreened_plasma_energy_of_free_electrons_eV": 2.6, "least_unscreened_plasma_energy_over_polarisations_eV": 2.17, "polarisation_of_plasmon_and_onset": "along c", "lowest_plasmon_eV": 15.33, "interband_onset_eV": null, "reflectance_percent": {"450 nm": 43, "550 nm": 55, "633 nm": 52, "650 nm": 51}, "permittivity_at_633_nm": {"ε1": 4.7, "ε2": 22}, "dip_in_reflectance": {"wavelength_nm": 460, "reflectance_percent": 43}, "interband_ε2": {"0.5 eV": 57, "0.75 eV": 46, "1 eV": 37, "1.25 eV": 21, "1.5 eV": 19, "2 eV": 22, "3 eV": 14, "5 eV": 8.5}, "colour_CIELAB": {"L*": 78, "a*": -4, "b*": 10, "C*": 11}, "sunlight_absorbed_by_an_opaque_piece_percent": 46, "daylight_through_a_10_nm_film_percent": 23, "width_of_hyperbolic_range_eV": 0.0, "absorption_of_a_small_sphere_in_water_um2_per_um3": {"400 to 700 nm": 15, "700 to 1350 nm": 5.7}, "mean_interband_ε2_from_800_to_2500_nm": 34}, "structure": {"cell": {"a": 5.524, "c": 8.719}, "sites": [["Y", "4f", "1/3", "2/3", 0.0562], ["Rh", "2a", 0, 0, 0], ["Al", "6h", 0.8367, 0.6734, 0.25]], "relaxed_in": "r²SCAN", "starting_structure": "a calculated one from the Alexandria database"}, "ground_state": {"method": "r²SCAN", "program": "dft", "energy_above_hull_meV_per_atom": 0, "magnetic_order": "none"}, "notes_on_the_results": {"notes": ["The free electrons' plasma energy is 2.60 eV (2.2 across c and 3.3 along c). The plasmon is given for light polarised along c, where the crystal conducts best. That polarisation's ε₁ first rises through zero at 1.53 eV, but with an ε₂ of 16 that is too damped to count as a plasmon. The lowest zero that is sharp, or has little loss, is the plasmon at 15.33 eV.", "For light polarised along c, the ε₂ of the transitions between bands is already over 1 at 0.3 eV, the lowest energy that is looked at, so no onset is given. A clear window, in which it stays under 1 just above the plasmon, is looked for only where the plasmon lies under 5 eV.", "At 633 nm, depending on the polarisation, it reflects 54% across c and 48% along c, a contrast of 5 points by the unrounded values.", "The absorption of a small sphere of it in water has no strong, clear peak between 0.5 and 5 eV, but rises to 59 μm² per μm³ by 5 eV. The sphere's plasmon needs ε₁ near −3.5 and a small ε₂.", "From 0.3 eV, the lowest energy that is looked at, to 0.98 eV, ε₁ is negative for one polarisation and positive for another, and that is the widest of several such stretches. But to count as hyperbolic it has to be larger in size than ε₂ in both, and no such range is 0.05 eV wide. Within that stretch it comes nearest at 0.48 eV, where ε is 17 + 58i across c and −34 + 76i along c."]}, "run_times": {"this_property": ["r²SCAN single point with independent-particle optics (12 atoms, 320 k-points, 147 bands, k·p interpolation between the k-points): 72 s on 4 vCPUs (AMD EPYC)."]}}